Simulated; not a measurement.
{"step": "CH2* → CH* + H*", "face": "Co(0001)", "about": "Part of a network of reactions for the thermal atomic layer deposition of Co on itself. The slab was cut from the crystal at rev-vdW-DF2's lattice (a = 2.478, c = 4.003 Å), and is 6.0 Å thick, with its lowest 50% of atoms held. It's a magnet in rev-vdW-DF2, with up to 1.7 μB on an atom, and the learned potentials that proposed its structures take no spin. In rev-vdW-DF2's tests of this slab with Cl, CO and an adatom, a finer k-mesh than the energies' moved an energy of adsorption by up to 0.02 eV (1.2%), a wider cell (where the site was the same) by 0.01 eV (0.7%), and more held layers by 0.02 eV (0.9%), where the percentages are of those energies' mean size. r²SCAN+rVV10 makes the clean slab a stronger magnet than rev-vdW-DF2 does (1.80 μB an atom against 1.67), and can stand apart on it: counted from CH₄ and H₂, it puts a C atom 0.67 eV higher, against at most 0.13 on the pure metals without spin.", "method": "Plane-wave PAW DFT in our DFT code. rev-vdW-DF2 made the structures and vibrations, from starts that learned potentials proposed, and r²SCAN+rVV10, optB88-vdW and RPBE are single points on those structures. optB88-vdW is close kin to rev-vdW-DF2, so their agreement shows little, and RPBE has no dispersion, so it binds large fragments too weakly. A star marks what is adsorbed. Each fragment is alone in its cell on a clean face, where a film that grows is crowded and rough. Energies are electronic, with no zero-point energy unless they say so. The slab is Co64, with its lowest 32 atoms held, in a cell of 0.85 nm² by 22.5 Å, with a dipole correction. Its k-mesh is 2×2 shifted for structures and 3×3 shifted for energies, which are extrapolated from a Gaussian smearing of 0.2 eV. Each energy had a search for lower electronic states. rev-vdW-DF2's also tested for a magnet, and the other methods have spin only where it found one. Wavenumbers are with the slab held still, so by the reduced mass the stretch of a bond to one of its atoms is too low, by up to about half where that atom is much the lighter. Reactants and products are each at their lowest found, and apart, from runs that aren't among those timed here. Atoms count as bonded within 1.22 times the sum of their covalent radii plus 0.1 Å, and hollows of different stacking aren't told apart.", "search": "The learned potential PET-MAD began 18 scans and 40 guesses with the bonds half made, and refined the lowest, which it also tried at 24 other places. Another learned potential climbed from 32 copies of the lowest tops. DFT tried 2 of the lowest paths, and a lower one may exist. Moves between sites and conformers are taken to be faster than the step. One calculator jumped between all these structures, which is the likely cause of any warning on its trajectory's energy.", "known_errors": ["Against 15 barriers of small molecules on Ru, Rh, Ir and NiAl, derived from measurements (three are those of functionals that match molecular beams, one of them RPBE), the mean absolute error was 0.41 eV (46% of the mean size) in rev-vdW-DF2, 0.50 (55%) in r²SCAN+rVV10, 0.35 (39%) in optB88-vdW and 0.16 (18%) in RPBE. On average rev-vdW-DF2 put the 7 from the gas 0.56 eV (77%) too low, the 5 splittings on the surface 0.29 eV (31%) too low and the 3 recombinations 0.28 eV (22%) too high. In rev-vdW-DF2, 29 differences between them of over 0.2 eV (0.87 on average) were 58% off, and 86% had the right sign. So rev-vdW-DF2 missed our pass mark (0.2 eV and 25%, with differences under 50% off and 85% right in sign). RPBE met it. Trends between faces are barely tested. No measured case had a halogen, a precursor or a large ligand, or was on Mo or a silicide.", "A random 162 steps were searched again on PET-MAD alone, about three times as hard and from another seed. In rev-vdW-DF2 its top was over 0.1 eV lower (about 14% of a typical barrier) in 24, and that much higher in 11. Only 10 of the lower ones were converged saddles that lead to the products, and those were at most 0.5 eV lower.", "As a test of the program alone, VASP made r²SCAN+rVV10 single points on the same structures for 1099 steps of smaller fragments without spin. Its barriers differed from our DFT code's by a mean 0.004 eV (0.6% of their mean size), and by at most 0.03."], "outcome": "The top is a saddle that was converged on DFT's forces, with a negative curvature along its mode. DFT relaxations from its two sides gave the structures before and after it. Those could stop at 0.05 eV/Å, so either may be a shelf and no true minimum.", "top_above_the_reactants_eV": {"rev-vdW-DF2": 0.19, "r²SCAN+rVV10": 0.37, "optB88-vdW": 0.22, "RPBE": 0.25, "range": "0.18 eV, 70% of their mean size (0.18 eV without RPBE)"}, "reaction_energy_eV": {"rev-vdW-DF2": -0.38, "r²SCAN+rVV10": -0.24, "optB88-vdW": -0.37, "RPBE": -0.31, "range": "0.14 eV, 43% of their mean size (0.14 eV without RPBE)", "signs": "agree"}, "rates": {"about": "By transition-state theory, at kT/h over the highest in free energy of the top and the two sides, with no tunnelling, diffusion or count of equivalent paths. Where two fragments meet, a constant is per site, and is to be multiplied by both coverages. The adsorbate's atoms vibrate harmonically on a rigid slab, with imaginary modes and those under 50 cm⁻¹ raised to that, which understates the entropy of what is loosely bound.", "°C": [200, 300, 400], "forward": {"rev-vdW-DF2_zero_point_change_to_the_top_eV": -0.08, "rev-vdW-DF2_prefactor_over_the_top_at_300_°C_per_s": "7.6e+12", "log10_rate_constant_per_s": {"rev-vdW-DF2": [11.6, 11.9, 12.1], "r²SCAN+rVV10": [9.7, 10.3, 10.7], "optB88-vdW": [11.3, 11.6, 11.8], "RPBE": [11.0, 11.4, 11.6], "range": [1.9, 1.6, 1.4], "range_without_RPBE": [1.9, 1.6, 1.4]}}, "backward": {"rev-vdW-DF2_zero_point_change_to_the_top_eV": -0.02, "rev-vdW-DF2_prefactor_over_the_top_at_300_°C_per_s": "1.5e+13", "log10_rate_constant_per_s": {"rev-vdW-DF2": [7.3, 8.4, 9.1], "r²SCAN+rVV10": [6.9, 8.0, 8.8], "optB88-vdW": [7.1, 8.2, 9.0], "RPBE": [7.4, 8.4, 9.2], "range": [0.5, 0.4, 0.4], "range_without_RPBE": [0.4, 0.4, 0.3]}}}, "in_rev-vdW-DF2": {"apart": {"CH2*": "C to 3 Co; H to 1 Co", "CH*": "C to 3 Co", "H*": "H to 3 Co"}, "along_the_path": {"before": {"eV_against_the_top_on_the_structures_mesh": -0.19, "parting_C1–H3_Å": 1.17, "bonded": "C to 3 Co; H to 1 Co"}, "top": {"eV_against_the_top_on_the_structures_mesh": 0.0, "parting_C1–H3_Å": 1.58, "bonded": "C to 3 Co; H to 1 Co"}, "after": {"eV_against_the_top_on_the_structures_mesh": -0.57, "parting_C1–H3_Å": 2.88, "bonded": "C to 3 Co; H to 3 Co"}}, "at_the_top": {"bonds_to_the_slab_Å": {"C1–Co(s)": [1.85, 1.9, 1.9], "H3–Co(s)": [1.51]}, "own_bonds_Å": {"C1–H2": 1.1}, "bader_charge_e": -0.51, "bader_charges_e": {"C1": -0.54, "H2": 0.08, "H3": -0.05}, "work_function_eV": {"clean": 5.21, "with_it": 4.95}, "d_band_centre_of_the_bonded_atoms_when_clean_eV": -1.39, "moment_of_the_cell_μB": {"clean": 106.89, "with_it": 104.8}, "largest_move_of_a_slab_atom_Å": 0.07, "wavenumbers_cm-1": "729i 289 362 402 596 640 949 1903 2989", "structure_Å": "C1 0.00 0.00 1.24; H2 -0.01 -0.24 2.31; H3 -0.01 1.55 1.56; Co(s) 0.00 1.42 0.05; Co(s) 1.26 -0.78 0.05; Co(s) -1.26 -0.78 0.05"}}, "run_times": ["a search for a fragment's poses with the learned potential PET-MAD (67 atoms): 71 s on 16 vCPUs (AMD EPYC).", "a search for a step's saddles with the learned potential PET-MAD (67 atoms): 911 s on 16 vCPUs (Intel Xeon).", "rev-vdW-DF2 search for a saddle and its ends in our DFT code, with the learned potential PET-MAD choosing the steps (67 atoms): 1,037 s on 16 vCPUs (Intel Xeon).", "rev-vdW-DF2 relaxation of a slab in our DFT code (64 atoms): 82 s on 16 vCPUs (Intel Xeon).", "rev-vdW-DF2 single point on a slab in our DFT code, with a search for lower electronic states, 3 runs (64 to 67 atoms): 131 to 294 s each on 16 vCPUs (AMD EPYC, Intel Xeon).", "r²SCAN+rVV10 single point on a slab in our DFT code, with a search for lower electronic states, 2 runs (64 to 67 atoms): 241 to 353 s each on 16 vCPUs (AMD EPYC).", "optB88-vdW single point on a slab in our DFT code, with a search for lower electronic states, 2 runs (64 to 67 atoms): 277 to 371 s each on 16 vCPUs (Intel Xeon).", "RPBE single point on a slab in our DFT code, with a search for lower electronic states, 2 runs (64 to 67 atoms): 124 to 132 s each on 16 vCPUs (AMD EPYC).", "searches for saddles and their ends with a learned potential, and not DFT (67 atoms): 4 s on one shared H100.", "rev-vdW-DF2 force constants of an adsorbate by finite differences in our DFT code (67 atoms): 653 s on 16 vCPUs (Intel Xeon)."]}